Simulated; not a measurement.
{"formula": "ZrAl3", "space_group": "I4/mmm", "property": "plasma frequency and Fermi velocity", "method": {"name": "r²SCAN", "program": "The DFT code and BoltzTraP2 26.3.1", "known_error": "In our tests on 28 metals, its plasma frequencies missed the measured ones by 13% in the median and were mostly too high, most of all in the magnets Fe and FeSn, at 1.7 and 2.6 times the measured."}, "notes": ["BoltzTraP2 interpolated the bands from 278 irreducible k-points. The sums over the Fermi surface are at 300 K, without spin–orbit coupling. The plasma frequency is Drude's, unscreened. All electrons are taken to have one mean free path λ, which isn't calculated. Correlations that make electrons heavier are left out.", "The remaining notes are on the crystal's structure and ground state.", "A crystal with this formula and space group has been made, but this one began from another, predicted structure, and needn't have the same arrangement of atoms."], "structure": {"cell": {"a": 3.943, "c": 8.981}, "sites": [["Zr", "2a", 0, 0, 0], ["Al", "2b", 0, 0, 0.5], ["Al", "4d", 0, 0.5, 0.25]], "relaxed_in": "r²SCAN", "starting_structure": "a calculated one from the Alexandria database"}, "values": {"plasma_frequency_eV": 4.76, "rms_fermi_velocity_1e5_m_per_s": 6.95, "resistivity_times_mean_free_path_1e-16_ohm_m2": 15.7, "lowest_plasma_frequency_eV": 4.51, "highest_plasma_frequency_eV": 4.88, "resistivity_times_mean_free_path_along_best_axis_1e-16_ohm_m2": 15.4, "resistivity_times_mean_free_path_along_worst_axis_1e-16_ohm_m2": 16.3}, "ground_state": {"method": "r²SCAN", "program": "dft", "energy_above_hull_meV_per_atom": 32, "magnetic_order": "none"}, "notes_on_the_results": {"notes": ["The plasma frequency is 4.88 eV in the ab plane and 4.51 along c, with a root mean square of 4.76. On their own k-mesh, these sums have 0.31 states per eV and atom at the Fermi level.", "The resistivity times λ is 15.4 × 10⁻¹⁶ Ω m² in the ab plane and 16.3 along c, with a harmonic mean of 15.7.", "The remaining notes are on the crystal's structure and ground state.", "The crystal lies 32 meV per atom above another structure of this formula, a measured one (COD 2100751) in space group I4/mmm too but with its atoms arranged differently."]}, "run_times": {"this_property": ["r²SCAN single point with band energies, 3 runs (4 atoms, 600 k-points): from 8 s (bands at 114 k-points) to 13 s (bands at 320 k-points) on 4 vCPUs (Intel Xeon), summing to 33 s.", "BoltzTraP2, band interpolation and Boltzmann transport, 2 runs (4 atoms, 3 bands): 6 s (114 irreducible k-points) and 6 s (278 irreducible k-points) on 4 vCPUs (AMD EPYC).", "Together these used 3.0 vCPU-minutes."]}}